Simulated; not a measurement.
{"formula": "Ba3RuN3", "space_group": "Cmcm", "property": "orbital make-up of the electronic states", "method": {"name": "r²SCAN, with Löwdin's projections of the states", "program": "our DFT code", "known_error": "In our tests on 61 crystals, our DFT code and VASP agreed within 0.05 eV on a centre and 1 point on a share nine times in ten, but another choice of orbitals often changes a share by 10 to 60% of itself, and typically moves a centre by 0.1 eV, or by 0.3 for an early metal's d and 0.7 for a metal's p."}, "notes": ["Our DFT code projects the states on free atoms' orbitals, made orthogonal by Löwdin's method, and our own script averages over energy, so counts and shares are approximate.", "A shell's centre is the mean energy of the middle 80% of its filled states, over all its element's atoms, and its marks are the means around their 10% and 90% points. Its count includes its share of the bonds, so a formally empty shell has one too.", "What a shell has below the lowest energy that is counted, as in the 2s bands of N, O and F, is left out, so its count can be short.", "Energies are from the Fermi level, and states are counted down to −12 eV, or −17 for Ba 5p. A shell may have gaps between its marks, so its centre is a mean and needn't be a level. Weight in a distant band can pull a mark far out, and the centre too.", "Densities of states are of both spins, and are converged to about 5%, except beside narrow peaks and in dips. Those at the Fermi level are averaged over about 0.1 eV, so beside a steep edge they take in its tail.", "The rest of the states lies in shells that aren't named, such as most elements' outer s, or in no orbital, as between the atoms. Most metals' empty p shells aren't projected on, so their neighbours' counts and shares take in part of that weight.", "The empty d shell of Ba is projected on for the shares, and not for the counts.", "The d shell of Ba is wide enough to take in part of the neighbours' states, so its weight at the Fermi level can be too high.", "These states are calculated without spin–orbit coupling, which would split Ba 5p.", "The remaining notes are on the crystal's structure and ground state.", "r²SCAN can give a metal moments that are too large, or that the real one lacks, and can choose the wrong order."], "caution": "The crystal's structure or ground state is in some doubt; see the notes after the results.", "structure": {"cell": {"a": 9.131, "b": 11.232, "c": 5.814}, "sites": [["Ba", "4c", 0, 0.1086, 0.25], ["Ba", "8g", 0.2015, 0.381, 0.25], ["Ru", "4c", 0, 0.7002, 0.25], ["N", "4c", 0, 0.8728, 0.25], ["N", "8g", 0.1848, 0.6334, 0.25]], "relaxed_in": "r²SCAN", "starting_structure": "a calculated one from the Alexandria database"}, "values": {"filled_shells": {"Ba 5p": {"electrons_per_atom": 5.9, "centre_eV": -13.77, "lower_mark_eV": -15.3, "upper_mark_eV": -12.9}, "Ru 4d": {"electrons_per_atom": 6.5, "centre_eV": -3.63, "lower_mark_eV": -5.4, "upper_mark_eV": -0.5}, "N 2p": {"electrons_per_atom": 4.3, "centre_eV": -3.42, "lower_mark_eV": -5.2, "upper_mark_eV": -1.5}}, "states_at_the_fermi_level_per_eV_per_atom": 0.18, "mean_states_per_eV_per_atom_in_ranges_from_the_fermi_level": {"−1.5 to 0 eV": 0.29, "−0.3 to 0 eV": 0.3, "0 to 0.3 eV": 0.28, "0 to 1.5 eV": 0.52}, "shares_at_the_fermi_level_percent": {"Ba 5d": 37, "N 2p": 32, "Ru 4d": 26, "the rest": 5}, "states_at_the_fermi_level_per_eV_per_atom_of_its_element": {"Ba 5d": 0.16, "Ru 4d": 0.34, "N 2p": 0.14}}, "ground_state": {"method": "r²SCAN", "program": "our DFT code", "energy_above_hull_meV_per_atom": 45, "magnetic_order": "antiferromagnetic"}, "notes_on_the_results": {"notes": ["Within 1.5 eV of the Fermi level the density of states, per eV and atom and averaged over about 0.1 eV, is highest (0.89) at +1.30 eV. Unaveraged, it is under 0.002, as in a gap or a very light band, from about −1.67 to −0.78 eV.", "The remaining notes are on the crystal's structure and ground state.", "The crystal lies 45 meV per atom above another structure of this formula, one from the Materials Project in space group P6_3/m.", "The ground state's bands, in r²SCAN, touch or overlap only slightly, and that functional can close a real gap.", "The ground state leaves out spin–orbit coupling, which is strong on Ru, and can change or remove the moments, and with them the order and any gap."]}, "run_times": {"this_property": ["Our DFT code, r²SCAN single point with density of states, 2 runs (14 atoms, 150 k-points, 1,200-point k-mesh for the density of states, spin-polarised): 4.8 to 5.1 min each on 16 vCPUs (Intel Xeon).", "Of these, the runs added for the analysis of the shells (methods run: r²SCAN) used 81 vCPU-minutes.", "Of these, the runs added for the analysis of the Fermi level (methods run: r²SCAN) used 77 vCPU-minutes.", "A calculation may also rest on runs that weren't added for it."]}}